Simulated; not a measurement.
{"material": "amorphous Sb₁₄Si₁₀Te₆₁Se₁₅", "family": "infrared chalcogenide glasses", "design": {"base": "Te", "second": "Si", "second_percent": 10, "third": "Sb", "third_percent": 14, "fourth": "Se", "fourth_percent": 15}, "nominal_atomic_percent": {"Sb": 14.0, "Se": 15.0, "Si": 10.0, "Te": 61.0}, "method": "A learned potential (a NEP) cooled 6 melts of about 100 atoms (starting temperature 1200 K) at 0.7 K/ps, under 0.3 GPa, and another, PET-MAD, annealed them. r²SCAN+rVV10 then relaxed each glass's atoms and volume at 0 K. The melts were cooled under a load, which was chosen to bring six trial glasses near their measured densities. So fast a quench leaves more disorder than a real glass has, and the composition may really crystallise or unmix. VASP then calculated the cells in r²SCAN+rVV10 at one k-point, without spin. A cell counts as relaxed if no force is over 0.15 eV/Å. A learned potential proposes how the ions follow a strain or a field, and directions in which it slides are pinned. That can leave one cell's modulus a fifth too high. The moduli are Voigt's averages, an upper bound. Neighbours are counted within 0.4 Å of the sum of their covalent radii but not across four-membered rings, and their means are over the atoms. The mean bond length averages each kind of bond's median. The formation energy is from the elements' crystals and molecules, whose runs had their own cutoff and k-meshes, with no correction. The electrons' responses are plain r²SCAN's. The spectrum is of independent electrons on a finer mesh, with the empty bands raised by HSE06's shift. Tauc's line is fitted where α is 100,000 to 400,000 per cm. The index is at 1550 nm, from that spectrum alone. The index leaves out the defects' absorption, below the Tauc gap or under 0.25 eV in r²SCAN. A nearly gapless cell's index can be a fifth from the others'.", "check_against_measurements": {"summary": "Against measurements on chalcogenide films and glasses, this method's mean error, and its root-mean-square error in a change, were: density 3% low and 4% (32 cases, and 1 with no value); Young's modulus 14% low and 20% (32 cases); index 7% high and 11% (18 cases); dielectric constant κ 4% high and 24% (8 cases, and 2 with no value); Tauc gap 22% low and 29% (27 cases). Over amorphous materials of all sorts, they were 1% high and 2% for 50 bond lengths, and 1% high and 13% for 53 coordination numbers. Between like materials the Tauc gap did no better than predicting no change. There were too few cases to judge dielectric constant κ. No formation energy or thermal conductivity was compared.", "properties": {"density": {"bar": "met", "least_change_taken_as_resolved": "10%"}, "Young's modulus": {"bar": "missed, with an error in a change of 20%, against a bar of 13% and 44% for predicting no change", "least_change_taken_as_resolved": "22%"}, "refractive index": {"bar": "missed, with an error in a change of 11%, against a bar of 3.5% and 22% for predicting no change", "least_change_taken_as_resolved": "13%"}, "mean bond length": {"bar": "missed, with an error in a change of 2.7% among films, against a bar of 2% and 22% for predicting no change", "least_change_taken_as_resolved": "4%"}, "mean coordination number": {"bar": "missed, with an error in a change of 13% (15% among films), against a bar of 10% and 69% for predicting no change", "least_change_taken_as_resolved": "17%"}}, "failed": {"Tauc gap, between like materials": "an error in a change of 29%, against a bar of 9% and 24% for predicting no change"}}, "remarks": ["Tauc's line is fitted to the cells' mean r²SCAN spectrum of independent electrons, raised by that much, where α is 100,000 to 400,000 cm⁻¹."], "density_g_per_cm3": {"mean": 5.248, "standard_error": 0.019, "cells": 6}, "youngs_modulus_gpa": {"mean": 17.651, "standard_error": 0.795, "cells": 6}, "refractive_index": {"mean": 4.212, "standard_error": 0.069, "cells": 4}, "tauc_gap_ev": {"mean": 0.72, "standard_error": 0.038, "cells": 4}, "mean_coordination": {"mean": 2.477, "standard_error": 0.017, "cells": 6}, "mean_bond_length_angstrom": {"mean": 2.7, "standard_error": 0.002, "cells": 6}, "formation_energy_ev_per_atom": {"mean": -0.03, "standard_error": 0.002, "cells": 6}, "reuss_lower_bound_on_youngs_modulus_gpa": 15.334, "neighbours": {"Sb": {"Sb": {"number": 0.024, "median_distance_angstrom": 3.054}, "Se": {"number": 0.667, "median_distance_angstrom": 2.67}, "Si": {"number": 0.024, "median_distance_angstrom": 2.652}, "Te": {"number": 2.571, "median_distance_angstrom": 2.895}}, "Se": {"Sb": {"number": 0.622, "median_distance_angstrom": 2.67}, "Si": {"number": 1.344, "median_distance_angstrom": 2.291}, "Te": {"number": 0.033, "median_distance_angstrom": 2.751}}, "Si": {"Sb": {"number": 0.033, "median_distance_angstrom": 2.652}, "Se": {"number": 2.017, "median_distance_angstrom": 2.291}, "Si": {"number": 0.067, "median_distance_angstrom": 2.34}, "Te": {"number": 1.883, "median_distance_angstrom": 2.533}}, "Te": {"Sb": {"number": 0.59, "median_distance_angstrom": 2.895}, "Si": {"number": 0.309, "median_distance_angstrom": 2.533}, "Te": {"number": 1.251, "median_distance_angstrom": 2.823}}}, "spectrum": {"note": "Near and below the gap it includes the defect states that so fast a quench leaves.", "photon_energy_ev": [0.2, 0.7, 1.2, 1.7, 2.2, 2.7, 3.2, 3.7], "epsilon_2": [0.0, 7.221, 6.075, 11.194, 15.269, 15.451, 13.798, 11.421]}, "notes_on_the_results": {"remarks": ["Cell 1 gave no response to a field. Its gap in r²SCAN is under 0.25 eV, which is too narrow for a finite field.", "Cell 2 gave no response to a field. Its gap in r²SCAN is under 0.25 eV, which is too narrow for a finite field.", "Cell 3 gave no response to a field. Its gap in r²SCAN is under 0.25 eV, which is too narrow for a finite field.", "Cell 4 gave no response to a field. Its gap in r²SCAN is under 0.25 eV, which is too narrow for a finite field.", "HSE06's highest filled and lowest empty levels at Γ, which may be a defect's, lie 0.31, 0.25, 0.33, 0.52 eV apart in the cells. It puts the six levels on each side of the gap 0.28 eV further apart, on average, than r²SCAN does.", "The cells' own indices are 4.146, 4.218, 4.410, 4.088, and those cells' mean density is 5.239 g/cm³.", "These cells' mean spectrum absorbs at the index's wavelength (α is about 50,000 cm⁻¹), so that figure is the real part."]}, "run_times": ["melt and quench on a learned NEP in LAMMPS, and an anneal on PET-MAD-S 1.6, 6 runs (100 atoms): 993 to 1,283 s each on 4 vCPUs (AMD EPYC).", "r²SCAN+rVV10 relaxation in VASP, 6 runs (100 atoms): 545 to 3,151 s each on 16 vCPUs (AMD EPYC, Intel Xeon).", "a step, with no result, 4 runs: 89 to 181 s each on 16 vCPUs (AMD EPYC).", "r²SCAN+rVV10 elastic constants in VASP, 6 runs (100 atoms): 919 to 1,625 s each on 16 vCPUs (AMD EPYC, Intel Xeon).", "HSE06 levels in VASP, 4 runs (100 atoms): 198 to 321 s each on 16 vCPUs (AMD EPYC, Intel Xeon).", "r²SCAN optical spectrum in VASP, 4 runs (100 atoms): 484 to 863 s each on 16 vCPUs (AMD EPYC, Intel Xeon)."]}